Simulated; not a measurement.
{"formula": "Cs4Na2BiP", "space_group": "P-6m2", "property": "spin–orbit splittings at the band edges", "method": {"name": "r²SCAN with spin–orbit coupling", "program": "dft", "known_error": "In our tests on 11 semiconductors with no atom heavier than tellurium, r²SCAN's split-off energies were typically 5% under the measured ones (in Carrier and Wei, arXiv:cond-mat/0403409), while its gaps are usually too narrow, and its spin splittings have had only one test against measurement (Sakano et al., arXiv:1205.3005)."}, "notes": ["The bands, and so the gap, were made self-consistent with spin–orbit coupling, with no atom moved.", "The remaining notes are on the crystal's structure and ground state.", "The ground state's two gaps alone don't show whether spin–orbit coupling has inverted the bands.", "Without spin–orbit coupling, the gap in r²SCAN+rVV10 of a compound of Pb, Bi or Po can be far wider than the real one, as it is in PbTe and Bi₂Te₃.", "With spin–orbit coupling a gap in r²SCAN+rVV10 is usually too narrow, unless the bands are inverted, so it needn't be nearer the real one than the gap without."], "caution": "Some of these results are doubtful; see the notes after them.", "structure": {"cell": {"a": 5.603, "c": 12.236}, "sites": [["Cs", "2g", 0, 0, 0.3469], ["Cs", "2h", "1/3", "2/3", 0.1742], ["Na", "1e", "2/3", "1/3", 0], ["Na", "1f", "2/3", "1/3", 0.5], ["Bi", "1a", 0, 0, 0], ["P", "1d", "1/3", "2/3", 0.5]], "relaxed_in": "r²SCAN+rVV10", "starting_structure": "a calculated one from the Open Quantum Materials Database"}, "values": {"r²SCAN_gap_without_the_coupling_eV": 0.61, "r²SCAN_gap_with_the_coupling_eV": 0.24, "valence_top_at": "Γ", "conduction_bottom_at": "Γ", "valence_spin_splitting_meV": 0, "valence_spin_splitting_coefficient_α_eV_Å": "under 0.05", "conduction_spin_splitting_meV": 0, "conduction_spin_splitting_coefficient_α_eV_Å": "under 0.05"}, "ground_state": {"method": "r²SCAN+rVV10", "program": "dft", "energy_above_hull_meV_per_atom": 44, "magnetic_order": "none"}, "notes_on_the_results": {"notes": ["In so narrow a gap the coupling may have inverted the bands, which this calculation doesn't check.", "Without the coupling, neither edge is a threefold level that lies clear of the other bands, so no split-off energy is given.", "Spins at the valence edge: the band's two branches lie within 1 meV of each other. Near Γ they have no splitting that is linear in k, or one with a coefficient under 0.05 eV Å.", "Spins at the conduction edge: the band's two branches lie within 1 meV of each other. Near Γ they have no splitting that is linear in k, or one with a coefficient under 0.05 eV Å."]}, "run_times": {"this_property": ["r²SCAN single point, 2 runs (8 atoms): 10 s (32 k-points) and 17 s (147 k-points) on 4 vCPUs (Intel Xeon).", "r²SCAN single point with band energies, 2 runs (8 atoms, 108 k-points): 10 s (bands at 3 k-points) and 25 s (bands at 60 k-points) on 4 vCPUs (Intel Xeon).", "r²SCAN+SOC single point with band energies (8 atoms, 75 k-points, with a search for the band edges over many further k-points): 32 s on 16 vCPUs (Intel Xeon).", "Together these used 13 vCPU-minutes."]}}